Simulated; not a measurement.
{"formula": "Ca10Si6F", "space_group": "I-42m", "property": "surface energy and work function", "of": {"face": "(0 0 1)", "termination": "half a plane of Si2F, with 2 Ca at 1.48 Å beneath it as cut"}, "method": {"name": "r²SCAN on a slab", "program": "dft", "known_error": "In our r²SCAN tests on four faces of Fe and Ni, work functions were 0.25 to 1.0 eV too low, and Fe's mean surface energy matched measurement; other magnets' are untested."}, "notes": ["The slab was started in the crystal's magnetic order, and no other was tried at the face.", "The surface stress is rough: in our test on one face of a metal, it went from 0.8 to 1.9 N/m with the mesh and the thickness.", "The cut leaves half of one plane on each side, and a face that ends in a whole plane can have very different values.", "The cut breaks 17.2 Ca–Si (3.20 to 3.67 Å), 6.9 Ca–Ca (3.50 Å) and 3.4 Ca–F (2.34 Å) bonds per nm², for the two new faces together.", "The slab is bare and stoichiometric. A learned potential (PET-OMat) chose its cut and starting positions, from which r²SCAN relaxed it. A reconstruction may have been missed, and no other thickness was tried."], "caution": "Some of these results are doubtful; see the notes after them.", "structure": {"cell": {"a": 7.63, "c": 14.673}, "sites": [["Ca", "4d", 0, 0.5, 0.25], ["Ca", "8i", 0.1676, 0.1676, 0.101], ["Ca", "8i", 0.18, 0.18, 0.3904], ["Si", "4c", 0, 0.5, 0], ["Si", "8i", 0.1117, 0.1117, 0.7473], ["F", "2a", 0, 0, 0]], "relaxed_in": "r²SCAN", "starting_structure": "a calculated one from the Materials Project", "slab": {"atoms": 68, "thickness_A": 14.7, "surface_cell": {"a": 7.63, "b": 15.26, "gamma": 90.0}}}, "values": {"surface_energy_J_per_m2": 0.92, "work_function_eV": 3.51, "tensile_surface_stress_averaged_over_directions_N_per_m": -0.6, "outer_atoms_move_out_from_slab_middle_A": {"Si": -0.61, "F": -0.61}}, "ground_state": {"method": "r²SCAN", "program": "dft", "energy_above_hull_meV_per_atom": 6, "magnetic_order": "ferromagnetic", "kind_of_order_is_decided_in_this_method": false}, "notes_on_the_results": {"notes": ["Relaxing forms new Ca–F bonds of 2.30 Å in place of severed ones.", "It moves F atoms by up to 1.3 Å, so the values are of a face that has rearranged, and may no longer end as it was cut.", "The remaining notes are on the crystal's structure and ground state.", "The magnetic order is undecided, since the lowest states are too close to rank with confidence. DFT often gives a metal weak moments that the real one lacks, so this one's may not be real."]}, "run_times": {"this_property": ["The learned potential PET-OMat, first guess at the structure, which DFT may not use (17 atoms): 8 s on 4 vCPUs (Intel Xeon).", "The learned potential PET-OMat, screening and relaxations of candidate slabs, 3 runs (at most 96 atoms): from 54 s (1 face) to 3.8 min (13 faces) on 16 vCPUs, summing to 6.1 min.", "r²SCAN relaxation in a fixed cell, 6 runs (spin-polarised, cell with vacuum): from 91 s (34 atoms, 20 k-points, 5 steps) to 11 min (51 atoms, 16 k-points, 6 steps) on 16 vCPUs, summing to 38 min.", "r²SCAN single point, 10 runs (spin-polarised): from 82 s (17 atoms, 480 k-points) to 15 min (68 atoms, 32 k-points, cell with vacuum) on 16 vCPUs, summing to 66 min.", "Together these used 29 vCPU-hours.", "These runs were for 6 cuts of its faces together."]}}